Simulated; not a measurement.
{"material": "amorphous MgAl₂O₄", "defect": "electrons trapped by the film itself, singly and as a closed-shell pair", "method": "These results are calculated by density functional theory, in the hybrid HSE06 unless a key names another functional. The film is modelled by 6 periodic cells, with no surface, which were chosen from 8 for a low energy and a wide gap. First the learned potential PET-MAD-S 1.6 quenched them from the melt at about 60 K/ps, with springs to keep hot anions from pairing. r²SCAN then aged each by keeping whichever of over 100 local disturbances lowered it, and r²SCAN+rVV10 relaxed it to zero stress. Plain r²SCAN then relaxed its atoms once more. Each site is one cell, with the deepest trap that was found in it at each charge. A pair can lie elsewhere than a single carrier, or switch several bonds, so U needn't be one trap's. Our plane-wave PAW DFT code relaxed each charge at fixed volume and spin, first in r²SCAN (500 eV) from distorted starts and from the neighbouring charges' structures, and then in HSE06 (450 eV) from the best of those, at the k-point (¼, ¼, ¼), with Γ too for the band edges. Spin–orbit coupling and zero-point motion are left out. Charged cells have Kumagai and Oba's correction, and vertical levels that of Gake et al., both in our own code, with the film's dielectric constants from perturbation theory in r²SCAN, at Γ in one to three of its cells.", "known_error": "In our tests, mostly on vacancies, H and main-group guests in oxides and nitrides, a site's thermodynamic level in HSE06 moved by 0.05 eV in VASP at the same structures (root mean square), by 0.2 in a cell four times as large, and by 0.2 with 60% more starts, which moved a mean of six sites by 0.1. Most hardly moved, and a few by 1 eV or more. Those starts moved HSE06's vertical levels by 0.4 eV, and formation energies in both HSE06 and r²SCAN by 0.2, apart from two sites in Si₃N₄. Where we compared them, HSE06's gaps of such cells lay from about 1.5 eV under measured ones (SiO₂ and AlN) to about 1 over (Nb₂O₅), so whether a level near an edge is in a real film's gap isn't settled.", "check_against_measurements": "In HSE06, eleven vertical levels in amorphous oxides were 0.9 eV from measured absorption, photoemission and detrapping energies (root mean square), which misses our bar of 0.6, though an absorption also has the attraction that these leave out. The error in a change was 1.2 eV, against 2.1 for predicting none. HSE06's thermodynamic levels in two silicate glasses failed against redox potentials in melts: under 80% of pairs were in order, and changes were worse than predicting none. A melt compensates each charge and these cells don't, and the errors follow the defect's charge, by about 1 eV for each unit.", "definitions": "A level is the Fermi level at which two relaxed charges are equal in energy, whatever barrier lies between them. A vertical level keeps the atoms of its first charge, and has no attraction between electron and hole. Each method's edges are its own highest filled and lowest empty levels of the same cell with nothing added. They can be tail states, and they and the film's own traps can lie on the miscoordinated atoms that a fast quench leaves. U is the level at which a charge gains an electron less that at which it loses one. A carrier counts as spread if under about half of it lies in a sphere of 15 atoms' volume. So small a cell can't hold a shallow, hydrogen-like state. A state with no unpaired electron is spin-restricted. Each method has its own state of each charge, which is the lowest that it found, except that one with a spread carrier has to be 0.7 eV lower to count. Charges that weren't tried can be lower, as the film itself can trap further carriers. A bond is any contact within 0.45 Å of the covalent radii's sum that no third atom bridges at over 80°. An atom's spin or share is that in its Voronoi cell.", "charges_tried": ["0", "−1", "−2"], "site": "1 of 6", "the_host_cells_atoms_by_number_of_bonds_in_r2scan": {"Al": {"4": 15, "5": 14, "6": 1}, "Mg": {"4": 8, "5": 6, "6": 1}, "O": {"2": 1, "3": 34, "4": 25}}, "structure_before_relaxing_made_from_the_r2scan_host": {"lattice_angstrom": [[10.447, 0.019, -0.04], [0.021, 10.266, 0.181], [-0.04, 0.179, 10.483]], "positions_angstrom": {"Al1": [1.26, 9.81, 3.85], "Al2": [0.5, 5.47, 6.06], "Al3": [0.88, 9.59, 0.73], "Al4": [9.5, 1.02, 5.87], "Al5": [7.28, 7.59, 9.92], "Al6": [8.82, 6.41, 8.09], "Al7": [5.81, 3.59, 3.94], "Al8": [3.01, 1.25, 1.59], "Al9": [2.69, 9.31, 6.82], "Al10": [2.61, 4.46, 4.42], "Al11": [8.78, 2.96, 1.05], "Al12": [8.59, 1.31, 3.38], "Al13": [6.08, 1.05, 8.55], "Al14": [-0.02, 8.35, 6.32], "Al15": [10.11, 1.51, 8.99], "Al16": [6.67, 5.59, 6.21], "Al17": [2.53, 4.34, 1.5], "Al18": [4.44, 6.99, 9.82], "Al19": [10.18, 4.74, 2.85], "Al20": [4.85, 5.85, 2.76], "Al21": [2.59, 7.57, 1.63], "Al22": [6.97, 7.8, 2.28], "Al23": [10.04, 7.88, 3.13], "Al24": [8.16, 9.79, 7.99], "Al25": [4.93, 3.29, 6.98], "Al26": [8.31, 9.95, 0.69], "Al27": [6.52, 5.01, 0.51], "Al28": [3.02, 1.26, 8.93], "Al29": [1.56, 2.87, 6.96], "Al30": [5.95, 0.3, 2.87], "Mg31": [8.68, 3.75, 5.47], "Mg32": [3.55, 6.3, 6.71], "Mg33": [9.9, 6.55, 0.6], "Mg34": [7.75, 8.5, 5.01], "Mg35": [5.0, 9.57, 0.45], "Mg36": [0.29, 4.43, 9.39], "Mg37": [1.4, 7.34, 9.02], "Mg38": [5.56, 8.5, 7.25], "Mg39": [3.33, 4.59, 9.17], "Mg40": [4.09, 8.54, 4.29], "Mg41": [5.49, 2.54, 1.22], "Mg42": [0.75, 2.35, 4.04], "Mg43": [7.63, 3.83, 8.84], "Mg44": [6.4, 1.0, 5.35], "Mg45": [3.48, 1.31, 4.71], "O46": [8.1, 4.94, 7.19], "O47": [8.33, 7.61, 3.38], "O48": [6.29, 2.11, 3.04], "O49": [1.29, 7.9, 0.38], "O50": [3.16, 6.56, 8.63], "O51": [5.9, 4.55, 2.19], "O52": [6.51, 10.25, 7.29], "O53": [3.9, 7.97, 0.52], "O54": [0.26, 6.43, 2.46], "O55": [2.41, 2.96, 5.32], "O56": [3.41, 2.98, 7.92], "O57": [8.26, 8.09, 8.47], "O58": [1.31, 1.8, 8.44], "O59": [5.7, 8.05, 9.17], "O60": [10.15, 0.65, 4.17], "O61": [3.54, 2.92, 1.36], "O62": [8.13, 1.91, 5.16], "O63": [8.53, 8.11, 0.65], "O64": [0.98, 4.48, 7.48], "O65": [10.07, 4.85, 4.65], "O66": [2.24, 0.46, 0.18], "O67": [4.96, 10.26, 4.51], "O68": [8.47, 1.17, 1.51], "O69": [6.98, 4.56, 4.82], "O70": [6.47, 6.74, 0.97], "O71": [3.47, 0.06, 7.75], "O72": [7.61, 5.84, 9.54], "O73": [6.65, 9.45, 1.67], "O74": [9.95, 10.44, 10.28], "O75": [6.72, 7.32, 6.18], "O76": [9.02, 9.45, 6.33], "O77": [9.4, 4.67, 1.2], "O78": [1.54, 4.07, 2.99], "O79": [4.29, 4.69, 4.03], "O80": [7.11, 3.31, 0.3], "O81": [9.12, 1.01, 7.67], "O82": [9.45, 2.94, 2.91], "O83": [1.84, 4.65, 10.42], "O84": [4.72, 1.17, 9.65], "O85": [0.08, 2.43, 6.05], "O86": [3.9, 8.13, 6.25], "O87": [7.34, 0.18, 9.45], "O88": [1.24, 8.59, 7.5], "O89": [9.44, 2.98, 9.72], "O90": [2.2, 10.16, 5.4], "O91": [4.61, 0.6, 1.73], "O92": [6.28, 2.67, 7.94], "O93": [7.46, 10.18, 4.02], "O94": [10.21, 6.29, 9.2], "O95": [5.47, 7.4, 3.31], "O96": [2.14, 5.79, 5.45], "O97": [2.59, 8.63, 3.02], "O98": [5.09, 2.52, 5.4], "O99": [3.23, 5.92, 1.98], "O100": [0.41, 8.31, 4.65], "O101": [2.06, 1.15, 3.04], "O102": [4.9, 5.28, 10.12], "O103": [0.18, 9.35, 2.34], "O104": [5.09, 5.05, 6.88], "O105": [9.89, 6.76, 6.63]}}, "gap_in_hse06_ev": 5.34, "gap_in_r2scan_ev": 4.27, "levels": [{"charges": "0/−1", "above_valence_edge_in_hse06_ev": 5.77, "below_conduction_edge_in_hse06_ev": -0.43, "above_valence_edge_in_r2scan_ev": 4.9, "notes_on_hse06": ["Here it lies above the conduction edge, so charge −1 is at best metastable."]}, {"charges": "−1/−2", "above_valence_edge_in_hse06_ev": 5.17, "below_conduction_edge_in_hse06_ev": 0.17, "above_valence_edge_in_r2scan_ev": 4.35, "notes_on_hse06": ["Here neither charge is the lowest anywhere in the gap."]}, {"charges": "0/−2", "above_valence_edge_in_hse06_ev": 5.47, "below_conduction_edge_in_hse06_ev": -0.13, "above_valence_edge_in_r2scan_ev": 4.63, "notes_on_hse06": ["Here it lies above the conduction edge, so charge −2 is at best metastable."]}], "vertical_levels": [{"from_charge": "−1", "to_charge": "0", "above_valence_edge_in_hse06_ev": 3.71, "below_conduction_edge_in_hse06_ev": 1.63}, {"from_charge": "−2", "to_charge": "−1", "above_valence_edge_in_hse06_ev": 2.29, "below_conduction_edge_in_hse06_ev": 3.05}], "u_by_charge_in_hse06_ev": {"−1": -0.6}, "states_in_hse06": [{"charge": "0", "unpaired_electrons": 0, "lowest_of_the_charges_tried_at_fermi_levels": "throughout the gap", "unpaired_electrons_tried_in_either_method": [0], "starts": {"HSE06": 1, "r²SCAN": 3}, "largest_force_ev_per_angstrom": 0.032}, {"charge": "−1", "unpaired_electrons": 1, "carriers": "bound", "correction_included_in_hse06_ev": 0.23, "atoms_with_most_spin": [{"atom": "Al28", "spin": 0.3, "bonds": "O at 1.81, O at 1.84, O at 1.94, O at 2.05, O at 2.11 Å"}, {"atom": "Mg39", "spin": 0.14, "bonds": "O at 1.99, O at 1.99, O at 2.01, O at 2.11 Å"}], "other_minima": [{"uncorrected_energy_over_this_in_hse06_ev": 0.18, "unpaired_electrons": 1, "carriers": "some spread over the cell"}, {"uncorrected_energy_over_this_in_hse06_ev": 0.19, "unpaired_electrons": 1}], "unpaired_electrons_tried_in_either_method": [1], "starts": {"HSE06": 6, "r²SCAN": 14}, "largest_force_ev_per_angstrom": 0.017, "relaxed_positions_of_atoms_that_moved_over_0.15_angstrom": {"Al9": [2.64, 9.46, 6.82], "Al17": [2.41, 4.4, 1.61], "Al19": [9.99, 4.73, 2.91], "Al22": [6.83, 7.84, 2.36], "Al27": [6.77, 5.04, 0.72], "Al28": [2.95, 1.47, 8.99], "Al29": [1.68, 2.76, 6.96], "Al30": [5.95, 0.4, 2.75], "Mg33": [9.67, 6.37, 0.54], "Mg36": [0.46, 4.23, 9.23], "Mg38": [5.72, 8.42, 7.25], "Mg39": [3.44, 4.45, 9.4], "Mg40": [3.95, 8.67, 4.34], "Mg41": [5.38, 2.79, 1.32], "O50": [3.22, 6.43, 8.73], "O54": [0.09, 6.35, 2.36], "O56": [3.4, 3.18, 7.83], "O58": [1.18, 2.22, 8.72], "O61": [3.48, 3.05, 1.75], "O64": [0.95, 4.41, 7.33], "O67": [4.93, 10.34, 4.36], "O71": [2.69, 0.78, 7.33], "O72": [7.73, 5.87, 9.63], "O77": [8.78, 4.75, 1.45], "O78": [1.42, 4.16, 3.07], "O84": [4.57, 0.6, 9.13], "O85": [0.21, 2.29, 6.04], "O86": [3.95, 8.28, 6.46], "O89": [9.35, 3.07, 9.83], "O90": [2.31, 9.92, 5.19], "O91": [4.68, 0.79, 1.5], "O94": [10.27, 6.15, 9.22], "O102": [5.05, 5.24, 10.24]}}, {"charge": "−2", "unpaired_electrons": 0, "carriers": "bound", "correction_included_in_hse06_ev": 0.71, "shortest_new_or_shortened_unbridged_contacts_between_the_films_cations": ["Al8–Al17 at 2.67 Å"], "trapped_pairs": [{"what": "a pair of electrons", "mainly_on": [{"atom": "Al8", "share": 0.27, "bonds": "O at 1.75, O at 1.78, O at 1.85, Al at 2.67 Å"}, {"atom": "Al17", "share": 0.22, "bonds": "O at 1.74, O at 1.84, O at 1.89, Al at 2.67 Å"}, {"atom": "O83", "share": 0.1, "bonds": "Al at 1.74, Mg at 1.91, Mg at 1.94 Å"}]}], "unpaired_electrons_tried_in_either_method": [0], "starts": {"HSE06": 1, "r²SCAN": 42}, "largest_force_ev_per_angstrom": 0.038, "relaxed_positions_of_atoms_that_moved_over_0.15_angstrom": {"Al7": [5.63, 3.63, 4.1], "Al8": [2.93, 1.53, 1.51], "Al10": [2.85, 4.35, 4.35], "Al12": [8.47, 1.4, 3.42], "Al17": [2.62, 4.17, 1.55], "Al20": [4.84, 6.0, 2.98], "Al25": [4.99, 3.26, 7.16], "Mg32": [3.69, 6.21, 6.44], "Mg35": [4.73, 9.66, 0.63], "Mg36": [0.3, 4.43, 9.57], "Mg40": [4.0, 8.71, 4.25], "Mg41": [5.41, 2.83, 1.59], "Mg45": [3.5, 1.49, 4.51], "O48": [6.5, 2.18, 3.16], "O51": [5.86, 4.72, 2.32], "O61": [3.97, 3.2, 3.31], "O66": [2.36, 0.37, 0.18], "O71": [3.35, 0.1, 7.65], "O73": [6.55, 9.57, 1.62], "O77": [9.63, 4.59, 1.12], "O79": [4.44, 5.27, 4.54], "O80": [7.1, 3.41, 0.47], "O81": [9.23, 0.88, 7.65], "O83": [1.92, 4.83, 10.49], "O84": [4.72, 0.96, 9.57], "O90": [2.29, 10.13, 5.23], "O91": [4.6, 0.94, 1.73], "O92": [6.34, 2.62, 8.1], "O95": [5.46, 7.62, 3.28], "O98": [5.14, 2.54, 5.58], "O99": [3.26, 5.86, 2.14], "O101": [1.94, 1.16, 2.91], "O104": [5.18, 5.01, 7.12]}}]}